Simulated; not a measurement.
{"material": "amorphous Si₀.₇Hf₀.₃O₁.₇₁N₀.₁₉ on AlGaAs₂", "family": "amorphous insulators on silicon, germanium and other cubic channels", "design": {"channel": "AlGaAs2", "host": "Si", "guest": "Hf", "share": 0.3, "nitrogen": 0.1}, "what": "one cell of amorphous Si₀.₇Hf₀.₃O₁.₇₁N₀.₁₉", "formula": "Hf12N8O68Si28", "method": "Quenched from the melt with the learned potential PET-MAD, which also gave the vibrations, and relaxed with its cell in r²SCAN (our DFT code). The gap with vibrations is from one snapshot, so its difference from the gap at rest is noisy. A gap is at Γ. It passes over one filled level for every 20 anions, and up to as many empty ones that are spread over fewer than ten atoms. The optical permittivity is from r²SCAN in VASP.", "check_against_measurements": {"summary": "This method failed its check, against internal photoemission from one group on 12 channels and photoemission from seven groups on silicon. Between channels, a change in the insulator's conduction edge over the channel's valence edge was 0.68 eV off (root mean square), where 0.5 was allowed and predicting no change gives 0.70. A change of insulator was 0.69 eV off for electrons, against 0.64, and 0.87 for holes, against 0.92. Without silica, both were about twice as far off as predicting no change. Against internal photoemission, the conduction edges of insulators other than silica lay 0.5 eV too low on silicon, on average, and 0.5 eV too high on germanium. Barriers for holes were 0.7 eV too high on average, and Al₂O₃'s and HfO₂'s on silicon 0.9 to 2.3 eV too high. Nine of the alloy channels weren't compared, SiGe among them. The channel's gap, which the barrier for electrons subtracts, is unchecked, as are the density, the permittivity and the bonds.", "properties": {}}, "caveats": ["By our own rule, a cell is partly crystallised if its cations' strongest Bragg peak is over half a perfect crystal's. Glassy ones have 0.15 to 0.4 of it, and some lie between.", "The hybrid's gaps of these glasses can miss those of real films by about 2 eV either way. Silica's is 9.9 eV against a measured 8.9 (Afanas'ev and Stesmans, 2000)."], "quench_ps": 13.8, "partly_crystallised": false, "density_g_cm3": 4.213, "optical_permittivity_zz": 2.783, "gap_ev": {"r2scan": 4.767, "hse06": 5.84, "dielectric_dependent_pbe0": 7.635, "dielectric_dependent_pbe0_with_vibrations": 7.33}, "cations": {"Hf": {"anions_around": 5.833, "median_bond_angstrom": 2.077}, "Si": {"anions_around": 4.0, "median_bond_angstrom": 1.634}}, "largest_force_left_ev_angstrom": 0.037, "structure_from_learned_potential": {"lattice_angstrom": [[11.798, 0.0, 0.0], [0.0, 11.798, 0.0], [0.0, 0.0, 11.798]], "sites_fractional": [["O", 0.8412, 0.8775, 0.7816], ["Si", 0.7897, 0.3741, 0.3165], ["O", 0.0984, 0.2789, 0.3105], ["Si", 0.7622, 0.1919, 0.8904], ["Hf", 0.2364, 0.1284, 0.9448], ["O", 0.3844, 0.6643, 0.3191], ["O", 0.5853, 0.6044, 0.534], ["Hf", 0.4985, 0.0479, 0.9176], ["Hf", 0.991, 0.9995, 0.8668], ["O", 0.4988, 0.9078, 0.0071], ["O", 0.1271, 0.9478, 0.1944], ["O", 0.3258, 0.6337, 0.6914], ["N", 0.0648, 0.4436, 0.4768], ["O", 0.5082, 0.3674, 0.0595], ["Si", 0.6687, 0.8069, 0.079], ["N", 0.1101, 0.5024, 0.2801], ["O", 0.6142, 0.5715, 0.2601], ["Si", 0.3617, 0.2633, 0.34], ["O", 0.8683, 0.1072, 0.8936], ["O", 0.3754, 0.1913, 0.6082], ["O", 0.2686, 0.32, 0.0115], ["Si", 0.5927, 0.3025, 0.4662], ["O", 0.4227, 0.8234, 0.7787], ["Si", 0.2926, 0.2784, 0.6725], ["O", 0.954, 0.3238, 0.1363], ["O", 0.538, 0.3812, 0.5631], ["Hf", 0.5442, 0.6747, 0.3786], ["Hf", 0.0735, 0.4199, 0.6575], ["O", 0.3433, 0.7211, 0.9775], ["Si", 0.3194, 0.8463, 0.508], ["O", 0.8523, 0.4994, 0.0429], ["Hf", 0.5052, 0.7211, 0.6809], ["Si", 0.1503, 0.3932, 0.3694], ["O", 0.0032, 0.877, 0.9892], ["N", 0.3232, 0.5005, 0.8831], ["Si", 0.801, 0.3853, 0.7296], ["O", 0.3667, 0.2838, 0.2047], ["O", 0.1549, 0.0435, 0.8166], ["O", 0.7438, 0.0163, 0.618], ["O", 0.2197, 0.7543, 0.5448], ["Si", 0.1973, 0.6896, 0.6649], ["O", 0.1673, 0.282, 0.6244], ["Si", 0.6599, 0.0557, 0.5146], ["O", 0.7203, 0.457, 0.6455], ["Si", 0.981, 0.2489, 0.2495], ["O", 0.2892, 0.2579, 0.8156], ["Si", 0.124, 0.5972, 0.1746], ["Si", 0.0062, 0.5343, 0.383], ["O", 0.4159, 0.1704, 0.0059], ["O", 0.4455, 0.0542, 0.7577], ["O", 0.1832, 0.5595, 0.0529], ["N", 0.2984, 0.8762, 0.3678], ["Si", 0.398, 0.2918, 0.0736], ["Si", 0.301, 0.7635, 0.2733], ["O", 0.9624, 0.6616, 0.3851], ["O", 0.5486, 0.7262, 0.0839], ["O", 0.9914, 0.6424, 0.1471], ["O", 0.12, 0.3956, 0.8321], ["O", 0.906, 0.8302, 0.2534], ["Si", 0.8581, 0.9463, 0.6573], ["O", 0.8224, 0.4651, 0.8369], ["O", 0.8839, 0.8637, 0.5509], ["O", 0.5282, 0.0294, 0.547], ["O", 0.3221, 0.9892, 0.9302], ["N", 0.3159, 0.959, 0.6013], ["O", 0.6634, 0.193, 0.507], ["O", 0.3107, 0.1384, 0.3628], ["O", 0.3981, 0.5556, 0.1005], ["O", 0.3642, 0.8407, 0.1658], ["Si", 0.3793, 0.5184, 0.7495], ["Si", 0.8358, 0.3684, 0.0816], ["Si", 0.6006, 0.9463, 0.2847], ["N", 0.5169, 0.5455, 0.7323], ["O", 0.671, 0.9128, 0.1681], ["O", 0.8183, 0.6758, 0.8839], ["O", 0.491, 0.2702, 0.3826], ["O", 0.1098, 0.5872, 0.6679], ["O", 0.6525, 0.5463, 0.9697], ["Hf", 0.0348, 0.8157, 0.1409], ["Si", 0.2415, 0.3797, 0.8861], ["Si", 0.7836, 0.5523, 0.9324], ["Si", 0.7512, 0.787, 0.8381], ["O", 0.237, 0.11, 0.1327], ["O", 0.6869, 0.3801, 0.4021], ["O", 0.7012, 0.8478, 0.9516], ["O", 0.6463, 0.1218, 0.9115], ["O", 0.7391, 0.724, 0.3737], ["N", 0.1788, 0.7243, 0.2098], ["O", 0.075, 0.0957, 0.006], ["O", 0.9654, 0.0169, 0.6966], ["O", 0.9991, 0.1191, 0.2124], ["O", 0.3344, 0.4103, 0.6759], ["O", 0.4971, 0.0316, 0.2543], ["Si", 0.417, 0.0587, 0.6212], ["Hf", 0.8391, 0.6523, 0.2514], ["Hf", 0.3308, 0.0102, 0.2603], ["Si", 0.5916, 0.4949, 0.6206], ["O", 0.8712, 0.2643, 0.3316], ["O", 0.7423, 0.3776, 0.1862], ["O", 0.9194, 0.3659, 0.6674], ["O", 0.5457, 0.8289, 0.3252], ["N", 0.6965, 0.9864, 0.3906], ["O", 0.7592, 0.7128, 0.1183], ["O", 0.7821, 0.2843, 0.9916], ["Hf", 0.5606, 0.5241, 0.1067], ["Hf", 0.2818, 0.9167, 0.7717], ["O", 0.873, 0.4868, 0.3258], ["O", 0.7488, 0.2654, 0.7737], ["Hf", 0.8229, 0.8635, 0.3982], ["Si", 0.1036, 0.07, 0.1391], ["Si", 0.4315, 0.7985, 0.0518], ["Si", 0.3097, 0.5867, 0.0021], ["O", 0.6573, 0.7628, 0.7425], ["O", 0.4429, 0.7772, 0.528], ["O", 0.2822, 0.3631, 0.3938], ["O", 0.1757, 0.7883, 0.7587]]}, "structure_after_r2scan": {"lattice_angstrom": [[11.594, 0.052, -0.011], [0.052, 11.999, 0.03], [-0.011, 0.03, 11.697]], "sites_fractional": [["O", 0.8439, 0.8779, 0.7765], ["Si", 0.7842, 0.379, 0.3033], ["O", 0.0925, 0.2783, 0.3133], ["Si", 0.761, 0.191, 0.8858], ["Hf", 0.2355, 0.1287, 0.9469], ["O", 0.3918, 0.6686, 0.3164], ["O", 0.5894, 0.6065, 0.5305], ["Hf", 0.4988, 0.045, 0.9224], ["Hf", 0.9913, 0.9981, 0.8661], ["O", 0.5018, 0.9014, 0.0023], ["O", 0.1217, 0.9427, 0.1908], ["O", 0.3281, 0.6322, 0.6991], ["N", 0.0619, 0.4402, 0.4829], ["O", 0.5158, 0.3604, 0.0752], ["Si", 0.6766, 0.8098, 0.0809], ["N", 0.1091, 0.4996, 0.2856], ["O", 0.6422, 0.5876, 0.2669], ["Si", 0.3532, 0.2495, 0.3448], ["O", 0.866, 0.1042, 0.8897], ["O", 0.3723, 0.1911, 0.6138], ["O", 0.2719, 0.3203, 0.0187], ["Si", 0.5863, 0.301, 0.4586], ["O", 0.424, 0.8188, 0.7782], ["Si", 0.2895, 0.2789, 0.6776], ["O", 0.9605, 0.3225, 0.1281], ["O", 0.5226, 0.39, 0.5411], ["Hf", 0.549, 0.6918, 0.3819], ["Hf", 0.0756, 0.425, 0.6649], ["O", 0.3523, 0.7133, 0.9821], ["Si", 0.3189, 0.8471, 0.5097], ["O", 0.8758, 0.4887, 0.0041], ["Hf", 0.5064, 0.7155, 0.6815], ["Si", 0.1466, 0.3889, 0.3742], ["O", 0.0004, 0.8758, 0.9879], ["N", 0.3316, 0.4965, 0.889], ["Si", 0.7882, 0.3817, 0.7204], ["O", 0.3615, 0.2748, 0.2099], ["O", 0.1577, 0.0452, 0.8167], ["O", 0.7475, 0.0178, 0.6106], ["O", 0.223, 0.7541, 0.5507], ["Si", 0.1981, 0.6912, 0.6719], ["O", 0.1613, 0.2822, 0.6319], ["Si", 0.6601, 0.0663, 0.5113], ["O", 0.716, 0.4334, 0.6137], ["Si", 0.9786, 0.2481, 0.2441], ["O", 0.2912, 0.2592, 0.8215], ["Si", 0.1228, 0.5946, 0.1796], ["Si", 0.0028, 0.5306, 0.3886], ["O", 0.4174, 0.1689, 0.0096], ["O", 0.4416, 0.0499, 0.7613], ["O", 0.1905, 0.5564, 0.0606], ["N", 0.2948, 0.8729, 0.3685], ["Si", 0.402, 0.2869, 0.0806], ["Si", 0.2999, 0.7634, 0.273], ["O", 0.9568, 0.6552, 0.3944], ["O", 0.5574, 0.7304, 0.0953], ["O", 0.9872, 0.6385, 0.1538], ["O", 0.1219, 0.3988, 0.8406], ["O", 0.9107, 0.8341, 0.2642], ["Si", 0.8633, 0.949, 0.6538], ["O", 0.7651, 0.4731, 0.8159], ["O", 0.8958, 0.8688, 0.5482], ["O", 0.5283, 0.038, 0.5472], ["O", 0.3218, 0.9897, 0.9365], ["N", 0.316, 0.9586, 0.6021], ["O", 0.6666, 0.2023, 0.5115], ["O", 0.2989, 0.1277, 0.3653], ["O", 0.412, 0.5507, 0.1072], ["O", 0.3615, 0.8404, 0.1639], ["Si", 0.3821, 0.5146, 0.7516], ["Si", 0.8467, 0.3714, 0.0641], ["Si", 0.5991, 0.9568, 0.2786], ["N", 0.5213, 0.5379, 0.7259], ["O", 0.675, 0.9193, 0.1649], ["O", 0.8246, 0.6735, 0.8754], ["O", 0.4845, 0.2453, 0.3882], ["O", 0.1097, 0.5905, 0.6736], ["O", 0.6612, 0.5566, 0.9885], ["Hf", 0.0276, 0.8089, 0.1407], ["Si", 0.2457, 0.3802, 0.8936], ["Si", 0.7826, 0.5533, 0.9211], ["Si", 0.7565, 0.7859, 0.8342], ["O", 0.2309, 0.1069, 0.1337], ["O", 0.6669, 0.3728, 0.3718], ["O", 0.7071, 0.8443, 0.9494], ["O", 0.6441, 0.1235, 0.9109], ["O", 0.7358, 0.7448, 0.3874], ["N", 0.1766, 0.721, 0.212], ["O", 0.0694, 0.0935, 0.0043], ["O", 0.9691, 0.0205, 0.695], ["O", 0.9943, 0.1183, 0.2131], ["O", 0.3283, 0.4106, 0.6791], ["O", 0.4904, 0.0356, 0.2418], ["Si", 0.4146, 0.0598, 0.6228], ["Hf", 0.826, 0.656, 0.2693], ["Hf", 0.3232, 0.0055, 0.2585], ["Si", 0.5885, 0.4913, 0.6066], ["O", 0.8605, 0.2664, 0.3168], ["O", 0.7499, 0.401, 0.1672], ["O", 0.9205, 0.3769, 0.6863], ["O", 0.5439, 0.8429, 0.3245], ["N", 0.6943, 0.0025, 0.3837], ["O", 0.777, 0.7256, 0.1228], ["O", 0.7844, 0.2833, 0.9851], ["Hf", 0.5755, 0.5142, 0.1217], ["Hf", 0.2843, 0.9167, 0.7756], ["O", 0.8671, 0.4857, 0.3316], ["O", 0.7462, 0.2607, 0.7664], ["Hf", 0.8245, 0.8809, 0.3992], ["Si", 0.0967, 0.064, 0.1378], ["Si", 0.4372, 0.7952, 0.055], ["Si", 0.3193, 0.5817, 0.0095], ["O", 0.6603, 0.7601, 0.7393], ["O", 0.4475, 0.7788, 0.5276], ["O", 0.2791, 0.3518, 0.4008], ["O", 0.1767, 0.7904, 0.7641]]}, "run_times": ["r²SCAN and HSE06 on the channel's crystal in our DFT code (8 atoms): 41 s on 16 vCPUs (AMD EPYC).", "melt, quench and vibrations of the glass with PET-MAD, 6 runs (116 atoms): 943 to 2,788 s each on 4 vCPUs (AMD EPYC, Intel Xeon).", "r²SCAN relaxation of the glass in our DFT code, 6 runs (116 atoms): 164 to 532 s each on 16 vCPUs (AMD EPYC, Intel Xeon).", "levels of the glass in our DFT code, once with HSE06 and twice with dielectric-dependent PBE0, 6 runs (116 atoms): 365 to 622 s each on 16 vCPUs (AMD EPYC, Intel Xeon).", "melt and quench of the insulator on the channel with PET-MAD, 10 runs (245 atoms): 587 to 1,393 s each on 16 vCPUs (AMD EPYC, Intel Xeon).", "r²SCAN relaxation of the stack in our DFT code, 10 runs (245 atoms): 285 to 604 s each on 16 vCPUs (Intel Xeon)."]}